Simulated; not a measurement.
{"series": "Grain boundaries in Al (fcc): the misorientation of the (310) twin, on other planes through [001]", "what_changes": "the plane's inclination to (310)", "about": "These values are gathered from the members' own records, and the series may have further members that aren't given here. A pair of members is compared in the methods that have both. The methods disagree on it if two put it in opposite orders, each by more than any stated margin, and it's otherwise too close to tell if one is within that margin. Signs are counted likewise. A percentage is null where the mean size is within the margin. Agreement between methods doesn't show that they're right.", "quantities": [{"quantity": "the boundary's energy, in J/m²", "methods_and_checks": ["DFT at 0 K in the DFT code, on the lowest form that a search with potentials found, but for any that was set aside. r²SCAN relaxed it, and PBEsol and RPBE are single points, scaled to their own bulk volumes. The parted faces keep the boundary's repeat, with no larger reconstruction, and may keep part of the boundary. This sort missed its lab check, of clean boundaries in metals. The median of three of our higher-energy boundaries stood for a polycrystal. The energies were measured hot, and ours are at 0 K. Works of separation are unchecked."], "members": [{"member": "0.0°, Σ5 (310)[001] symmetric tilt boundary", "r²SCAN": 0.631, "PBEsol": 0.532, "RPBE": 0.465}, {"member": "11.3°, Σ5 (740)/(810)[001] asymmetric tilt boundary", "r²SCAN": 0.666, "PBEsol": 0.57, "RPBE": 0.5}, {"member": "18.4°, Σ5 (430)/(100)[001] asymmetric tilt boundary", "r²SCAN": 0.678, "PBEsol": 0.579, "RPBE": 0.509}, {"member": "26.6°, Σ5 (110)/(7-10)[001] asymmetric tilt boundary", "r²SCAN": 0.696, "PBEsol": 0.599, "RPBE": 0.526}, {"member": "31.0°, Σ5 (670)/(9-20)[001] asymmetric tilt boundary", "r²SCAN": 0.691, "PBEsol": 0.598, "RPBE": 0.524}, {"member": "45.0°, Σ5 (210)[001] symmetric tilt boundary", "r²SCAN": 0.65, "PBEsol": 0.57, "RPBE": 0.497}], "agreement": {"margin": 0.02, "all methods": {"on_each_member's_sign": {"agree": 6, "disagree": 0}, "on_each_pair's_order": {"agree": 8, "disagree": 0, "too_close_to_tell": 7}}, "PBEsol against r²SCAN": {"on_each_member's_sign": {"agree": 6, "disagree": 0}, "on_each_pair's_order": {"agree": 8, "disagree": 0, "too_close_to_tell": 7}, "mean_difference": -0.094, "mean_absolute_difference_as_percent_of_the_mean_size": 14.1, "mean_absolute_difference_in_changes_between_members_as_percent_of_their_mean_size": 24.8}, "RPBE against r²SCAN": {"on_each_member's_sign": {"agree": 6, "disagree": 0}, "on_each_pair's_order": {"agree": 8, "disagree": 0, "too_close_to_tell": 7}, "mean_difference": -0.165, "mean_absolute_difference_as_percent_of_the_mean_size": 24.7, "mean_absolute_difference_in_changes_between_members_as_percent_of_their_mean_size": 20.7}}}, {"quantity": "the work of separation, in J/m²", "methods_and_checks": ["DFT at 0 K in the DFT code, on the lowest form that a search with potentials found, but for any that was set aside. r²SCAN relaxed it, and PBEsol and RPBE are single points, scaled to their own bulk volumes. The parted faces keep the boundary's repeat, with no larger reconstruction, and may keep part of the boundary. This sort missed its lab check, of clean boundaries in metals. The median of three of our higher-energy boundaries stood for a polycrystal. The energies were measured hot, and ours are at 0 K. Works of separation are unchecked."], "members": [{"member": "0.0°, Σ5 (310)[001] symmetric tilt boundary", "r²SCAN": 1.7, "PBEsol": 1.85, "RPBE": 1.41}, {"member": "11.3°, Σ5 (740)/(810)[001] asymmetric tilt boundary", "r²SCAN": 1.62, "PBEsol": 1.78, "RPBE": 1.35}, {"member": "18.4°, Σ5 (430)/(100)[001] asymmetric tilt boundary", "r²SCAN": 1.59, "PBEsol": 1.75, "RPBE": 1.33}, {"member": "26.6°, Σ5 (110)/(7-10)[001] asymmetric tilt boundary", "r²SCAN": 1.6, "PBEsol": 1.76, "RPBE": 1.33}, {"member": "31.0°, Σ5 (670)/(9-20)[001] asymmetric tilt boundary", "r²SCAN": 1.64, "PBEsol": 1.79, "RPBE": 1.36}, {"member": "45.0°, Σ5 (210)[001] symmetric tilt boundary", "r²SCAN": 1.67, "PBEsol": 1.81, "RPBE": 1.36}], "agreement": {"margin": 0.04, "all methods": {"on_each_member's_sign": {"agree": 6, "disagree": 0}, "on_each_pair's_order": {"agree": 4, "disagree": 0, "too_close_to_tell": 11}}, "PBEsol against r²SCAN": {"on_each_member's_sign": {"agree": 6, "disagree": 0}, "on_each_pair's_order": {"agree": 6, "disagree": 0, "too_close_to_tell": 9}, "mean_difference": 0.153, "mean_absolute_difference_as_percent_of_the_mean_size": 9.4, "mean_absolute_difference_in_changes_between_members_as_percent_of_their_mean_size": 17.9}, "RPBE against r²SCAN": {"on_each_member's_sign": {"agree": 6, "disagree": 0}, "on_each_pair's_order": {"agree": 4, "disagree": 0, "too_close_to_tell": 11}, "mean_difference": -0.28, "mean_absolute_difference_as_percent_of_the_mean_size": 17.1, "mean_absolute_difference_in_changes_between_members_as_percent_of_their_mean_size": 41.0}}}, {"quantity": "the excess volume, in Å³/Å²", "methods_and_checks": ["DFT at 0 K in the DFT code, on the lowest form that a search with potentials found, but for any that was set aside. r²SCAN relaxed it, and PBEsol and RPBE are single points, scaled to their own bulk volumes. The parted faces keep the boundary's repeat, with no larger reconstruction, and may keep part of the boundary. This sort missed its lab check, of clean boundaries in metals. The median of three of our higher-energy boundaries stood for a polycrystal. The energies were measured hot, and ours are at 0 K. Works of separation are unchecked."], "members": [{"member": "0.0°, Σ5 (310)[001] symmetric tilt boundary", "r²SCAN": 0.43}, {"member": "11.3°, Σ5 (740)/(810)[001] asymmetric tilt boundary", "r²SCAN": 0.44}, {"member": "18.4°, Σ5 (430)/(100)[001] asymmetric tilt boundary", "r²SCAN": 0.44}, {"member": "26.6°, Σ5 (110)/(7-10)[001] asymmetric tilt boundary", "r²SCAN": 0.48}, {"member": "31.0°, Σ5 (670)/(9-20)[001] asymmetric tilt boundary", "r²SCAN": 0.51}, {"member": "45.0°, Σ5 (210)[001] symmetric tilt boundary", "r²SCAN": 0.49}]}]}